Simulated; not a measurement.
{"material": "Ir(111) on CaWO₄(112) (scheelite structure)", "family": "metal films on oxides and halides", "design": {"metal": "Ir(111)", "substrate": "CaWO4(112)"}, "interface": "Ir(111) on CaWO₄(112) (scheelite structure)", "metal_structure": "fcc", "model": "A clean film on a clean face, at 0 K. It is strained to a common cell with at least six of its atoms to a layer, and never to a smaller one or a multiple of that, even where the two lattices match, so it usually meets the face at many different sites. The work of adhesion is the work to part them, or twice the metal's surface energy if that is less. The contact angle follows from it by the Young–Dupré equation.", "method": "r²SCAN+rVV10 with PAW at 450 eV, in the DFT code. The learned potential PET-MAD searched for the face's reconstruction and the film's placing, and DFT relaxed the lowest that it found, with the ceramic's lower half held and the film's outer layers rigid. There is no dipole correction. Each material's crystal and surface energy, and an insulator's band edges, were calculated once beforehand, and aren't among this design's timed runs.", "check_against_measurements": {"summary": "The work of adhesion was compared with published wetting, mostly read at second hand (Harding 1970, Ogino 1973, Li 1992, Gladkikh 2015, and others). Nearly all is of liquid drops, whose works were divided by 0.78, the median ratio of the liquids' measured tensions to the calculated surface energies. On 46 pairs, changes were 0.73 J/m² off, against 0.84 for predicting none, but changes of substrate alone were no better than predicting none, and Fe, Co and Ni on silica came out about 1 J/m² too low. So the least change is supported only for a change of metal. A single contact angle, fitted to all pairs, does better, at 0.60. Pairs that reacted in the laboratory were left out, though some are allowed here, such as Ti on MgO. The angle was not scored, and the height and the barrier are unchecked. Three pairs that were found later, on Y₂O₃ and BaTiO₃, were missed by 0.4 to 0.6 J/m², and leave those figures nearly as they are. Only 16 of the listed crystals were compared, so the rest are unchecked, as are films of Sb, Bi and compounds.", "properties": {"work of adhesion": {"bar": "missed, with an error in a change of 0.73 J/m² where at most 0.45 was allowed, and 73% of signs right where 80% were needed", "least_change_taken_as_resolved": "0.8 J/m²"}}, "failed": {"a work of adhesion's change between two substrates": "an error in a change of 0.68 J/m², against a bar of 0.45 and 0.60 for predicting no change"}}, "warnings": ["There is no Hubbard U, and no spin unless the metal is a magnet, so electrons that pass to the oxide's cations are poorly described."], "work_of_adhesion_J_per_m2": 0.79, "work_to_part_J_per_m2": 0.79, "work_to_part_before_sides_relax_J_per_m2": 1.02, "work_to_part_by_PET_MAD_J_per_m2": 0.43, "given_back_as_sides_relax_J_per_m2": {"film": 0.03, "ceramic": 0.2}, "contact_angle_degrees": 137, "metal_surface_energy_J_per_m2": 2.91, "ceramic_surface_energy_mean_of_both_faces_J_per_m2": 0.85, "first_layer_above_highest_ceramic_atom_angstrom": 1.93, "first_layer_to_nearest_ceramic_atom": {"Ir–O": {"least_angstrom": 1.99, "mean_angstrom": 2.99, "film_atoms": 15, "film_atoms_near_the_least": 3, "near_means_within_angstrom": 0.35}, "Ir–Ca": {"least_angstrom": 3.31, "mean_angstrom": 3.94, "film_atoms": 15, "film_atoms_near_the_least": 5, "near_means_within_angstrom": 0.35}, "Ir–W": {"least_angstrom": 3.58, "mean_angstrom": 4.1, "film_atoms": 15, "film_atoms_near_the_least": 6, "near_means_within_angstrom": 0.35}}, "in_the_top_angstrom_of_a_cell_of_the_bare_face": "2 O", "area_angstrom2": 99.3, "film_principal_strains": [0.0473, -0.0069], "angle_as_laid_between_film_shortest_in_plane_bond_and_face_shortest_repeat_degrees": 0.0, "k_mesh": [3, 3, 1], "electron_barrier_with_HSE06_edges_eV": 1.99, "ceramic_HSE06_gap_on_its_mesh_eV": 5.69, "barrier_range_over_the_middle_atoms_eV": 0.6, "barrier_definition": "The bulk's HSE06 conduction edge, lined up on the electrostatic potential at the slab's middle atoms, less the slab's r²SCAN+rVV10 Fermi level. The range is the span of those atoms' line-ups. That span is between single sites of a thin, relaxed slab, and isn't the mean's error. In 173 test designs the innermost atoms alone moved the mean by at most about 0.25 eV.", "bulk_HSE06_and_r2SCAN_edges_seconds_on_16_CPUs": 57, "crystals": ["CaWO₄ is indexed in I41/a, with a = 5.217 Å, c = 11.261 Å, as DFT relaxed it. It started from the Crystallography Open Database's entry 9009627, which PET-MAD relaxed first."], "structure_relaxed_by_PET_MAD": {"cell_angstrom": [[-7.377, 6.731, 0.0], [-7.377, -6.731, 0.0], [0.0, 0.0, 28.862]], "elements": ["O", "O", "O", "O", "O", "O", "O", "O", "Ca", "Ca", "W", "W", "Ca", "Ca", "W", "W", "O", "O", "O", "O", "O", "O", "O", "O", "O", "O", "O", "O", "O", "O", "O", "O", "Ca", "Ca", "Ca", "Ca", "W", "W", "W", "W", "O", "O", "O", "O", "O", "O", "O", "O", "O", "O", "O", "O", "O", "O", "O", "O", "Ca", "Ca", "Ca", "Ca", "W", "W", "W", "W", "O", "O", "O", "O", "O", "O", "O", "O", "Ir", "Ir", "Ir", "Ir", "Ir", "Ir", "Ir", "Ir", "Ir", "Ir", "Ir", "Ir", "Ir", "Ir", "Ir", "Ir", "Ir", "Ir", "Ir", "Ir", "Ir", "Ir", "Ir", "Ir", "Ir", "Ir", "Ir", "Ir", "Ir", "Ir", "Ir", "Ir", "Ir", "Ir", "Ir", "Ir", "Ir", "Ir", "Ir", "Ir", "Ir", "Ir", "Ir", "Ir", "Ir", "Ir", "Ir", "Ir", "Ir", "Ir", "Ir", "Ir", "Ir", "Ir", "Ir", "Ir", "Ir", "Ir", "Ir", "Ir"], "positions_angstrom": [[-9.117, -0.855, 5.5], [-1.74, -0.855, 5.5], [-8.802, -4.587, 6.403], [-8.802, 2.145, 6.403], [-7.004, 4.365, 6.609], [-7.004, -2.366, 6.609], [-5.85, 1.758, 6.784], [-5.85, -4.973, 6.784], [-3.603, 2.586, 7.294], [-10.98, 2.586, 7.294], [-7.329, -4.004, 7.193], [-7.329, 2.727, 7.193], [-13.045, -0.562, 7.32], [-5.668, -0.562, 7.32], [-9.269, -0.667, 7.193], [-1.892, -0.667, 7.193], [-3.421, 0.295, 7.413], [-10.798, 0.295, 7.413], [-9.688, -2.28, 7.883], [-9.688, 4.451, 7.883], [-7.765, 0.026, 7.971], [-0.388, 0.026, 7.971], [-5.164, 4.043, 8.538], [-5.164, -2.688, 8.538], [-7.637, -4.003, 8.974], [-7.637, 2.728, 8.974], [-5.17, 0.037, 9.501], [-12.547, 0.037, 9.501], [-3.374, 2.286, 9.596], [-10.751, 2.286, 9.596], [-9.6, -0.321, 10.017], [-2.223, -0.321, 10.017], [-9.222, -2.698, 10.288], [-9.222, 4.033, 10.288], [-7.377, -6.064, 10.288], [-7.377, 0.667, 10.288], [-5.533, 4.033, 10.288], [-5.533, -2.698, 10.288], [-3.689, 0.667, 10.288], [-11.066, 0.667, 10.288], [-6.984, 5.028, 10.715], [-6.985, -1.692, 10.712], [-5.843, 2.442, 11.025], [-5.827, -4.301, 11.004], [-11.45, -2.09, 11.105], [-4.073, -2.083, 11.097], [-8.882, -4.752, 11.74], [-8.902, 2.011, 11.582], [-4.048, 0.666, 12.034], [-11.405, 0.645, 12.045], [-8.872, -2.093, 12.53], [-8.898, 4.777, 12.535], [-6.868, 0.268, 12.695], [-14.251, 0.279, 12.592], [-5.778, 4.418, 13.221], [-5.835, -2.416, 13.146], [-5.554, 2.108, 13.436], [-5.546, -4.692, 13.452], [-10.944, -1.42, 13.425], [-3.626, -1.467, 13.405], [-9.274, -4.743, 13.487], [-9.226, 2.009, 13.345], [-7.323, -1.403, 13.166], [-7.309, 5.378, 13.172], [-3.344, 3.011, 13.781], [-10.727, 2.939, 13.685], [-2.375, 0.392, 14.042], [-9.463, 0.35, 13.904], [-7.795, -4.324, 14.45], [-7.774, 2.711, 14.106], [-7.597, 5.731, 14.852], [-7.632, -1.413, 14.876], [-17.584, -1.885, 16.855], [-15.092, -3.256, 16.856], [-19.982, 2.161, 16.832], [-17.58, 0.826, 16.811], [-19.93, -3.216, 16.824], [-17.552, -4.562, 16.846], [-15.065, -5.875, 16.884], [-19.933, -0.515, 16.826], [-22.46, -4.545, 16.714], [-19.936, -5.91, 16.806], [-17.591, -7.246, 16.844], [-22.456, -1.835, 16.838], [-15.067, -0.55, 16.82], [-19.934, -8.609, 16.838], [-24.968, -3.214, 16.825], [-18.374, -0.523, 19.018], [-15.911, -1.861, 18.984], [-13.447, -3.213, 19.001], [-18.339, 2.161, 19.002], [-20.846, -1.872, 18.982], [-18.387, -3.214, 19.027], [-15.921, -4.56, 19.014], [-20.816, 0.823, 19.006], [-23.266, -3.213, 18.937], [-20.853, -4.562, 18.95], [-18.387, -5.906, 19.022], [-23.297, -0.526, 18.997], [-23.248, -5.9, 18.926], [-20.846, -7.246, 18.982], [-18.372, -8.596, 19.012], [-19.218, 0.826, 21.148], [-16.759, -0.52, 21.148], [-14.3, -1.866, 21.148], [-11.841, -3.212, 21.148], [-21.677, -0.52, 21.148], [-19.218, -1.866, 21.148], [-16.759, -3.212, 21.148], [-14.3, -4.559, 21.148], [-24.136, -1.866, 21.148], [-21.677, -3.212, 21.148], [-19.218, -4.559, 21.148], [-16.759, -5.905, 21.148], [-24.136, -4.559, 21.148], [-21.677, -5.905, 21.148], [-19.218, -7.251, 21.148], [-17.578, -1.866, 23.362], [-15.119, -3.212, 23.362], [-20.038, 2.173, 23.362], [-17.578, 0.826, 23.362], [-20.038, -3.212, 23.362], [-17.578, -4.559, 23.362], [-15.119, -5.905, 23.362], [-20.038, -0.52, 23.362], [-22.497, -4.559, 23.362], [-20.038, -5.905, 23.362], [-17.578, -7.251, 23.362], [-22.497, -1.866, 23.362], [-15.119, -0.52, 23.362], [-20.038, -8.597, 23.362], [-24.956, -3.212, 23.362]]}, "structure_relaxed_by_DFT": {"cell_angstrom": [[-7.377, 6.731, 0.0], [-7.377, -6.731, 0.0], [0.0, 0.0, 28.862]], "elements": ["O", "O", "O", "O", "O", "O", "O", "O", "Ca", "Ca", "W", "W", "Ca", "Ca", "W", "W", "O", "O", "O", "O", "O", "O", "O", "O", "O", "O", "O", "O", "O", "O", "O", "O", "Ca", "Ca", "Ca", "Ca", "W", "W", "W", "W", "O", "O", "O", "O", "O", "O", "O", "O", "O", "O", "O", "O", "O", "O", "O", "O", "Ca", "Ca", "Ca", "Ca", "W", "W", "W", "W", "O", "O", "O", "O", "O", "O", "O", "O", "Ir", "Ir", "Ir", "Ir", "Ir", "Ir", "Ir", "Ir", "Ir", "Ir", "Ir", "Ir", "Ir", "Ir", "Ir", "Ir", "Ir", "Ir", "Ir", "Ir", "Ir", "Ir", "Ir", "Ir", "Ir", "Ir", "Ir", "Ir", "Ir", "Ir", "Ir", "Ir", "Ir", "Ir", "Ir", "Ir", "Ir", "Ir", "Ir", "Ir", "Ir", "Ir", "Ir", "Ir", "Ir", "Ir", "Ir", "Ir", "Ir", "Ir", "Ir", "Ir", "Ir", "Ir", "Ir", "Ir", "Ir", "Ir", "Ir", "Ir"], "positions_angstrom": [[-9.117, -0.855, 5.5], [-1.74, -0.855, 5.5], [-8.802, -4.587, 6.403], [-8.802, 2.145, 6.403], [-7.004, 4.365, 6.609], [-7.004, -2.366, 6.609], [-5.85, 1.758, 6.784], [-5.85, -4.973, 6.784], [-3.603, 2.586, 7.294], [-10.98, 2.586, 7.294], [-7.329, -4.004, 7.193], [-7.329, 2.727, 7.193], [-13.045, -0.562, 7.32], [-5.668, -0.562, 7.32], [-9.269, -0.667, 7.193], [-1.892, -0.667, 7.193], [-3.421, 0.295, 7.413], [-10.798, 0.295, 7.413], [-9.688, -2.28, 7.883], [-9.688, 4.451, 7.883], [-7.765, 0.026, 7.971], [-0.388, 0.026, 7.971], [-5.164, 4.043, 8.538], [-5.164, -2.688, 8.538], [-7.637, -4.003, 8.974], [-7.637, 2.728, 8.974], [-5.17, 0.037, 9.501], [-12.547, 0.037, 9.501], [-3.374, 2.286, 9.596], [-10.751, 2.286, 9.596], [-9.6, -0.321, 10.017], [-2.223, -0.321, 10.017], [-9.222, -2.698, 10.288], [-9.222, 4.033, 10.288], [-7.377, -6.064, 10.288], [-7.377, 0.667, 10.288], [-5.533, 4.033, 10.288], [-5.533, -2.698, 10.288], [-3.689, 0.667, 10.288], [-11.066, 0.667, 10.288], [-6.995, 5.025, 10.686], [-6.999, -1.692, 10.678], [-5.822, 2.426, 10.995], [-5.809, -4.32, 10.965], [-11.441, -2.064, 11.073], [-4.063, -2.062, 11.064], [-8.914, -4.778, 11.7], [-8.906, 2.008, 11.545], [-4.037, 0.67, 12.035], [-11.395, 0.654, 12.045], [-8.876, -2.11, 12.494], [-8.915, 4.786, 12.494], [-6.866, 0.271, 12.656], [-14.259, 0.275, 12.554], [-5.777, 4.411, 13.142], [-5.832, -2.431, 13.041], [-5.559, 2.108, 13.456], [-5.558, -4.699, 13.457], [-10.942, -1.413, 13.379], [-3.621, -1.474, 13.39], [-9.289, -4.743, 13.458], [-9.221, 2.006, 13.314], [-7.32, -1.412, 13.106], [-7.312, 5.366, 13.126], [-3.342, 3.034, 13.748], [-10.73, 2.922, 13.646], [-2.406, 0.415, 14.081], [-9.419, 0.334, 13.859], [-7.787, -4.329, 14.392], [-7.783, 2.758, 14.069], [-7.604, 5.737, 14.8], [-7.589, -1.455, 14.82], [-17.567, -1.89, 16.772], [-15.085, -3.262, 16.761], [-19.985, 2.157, 16.751], [-17.562, 0.81, 16.727], [-19.929, -3.22, 16.748], [-17.535, -4.565, 16.77], [-15.042, -5.885, 16.799], [-19.94, -0.515, 16.754], [-22.44, -4.549, 16.658], [-19.937, -5.909, 16.724], [-17.574, -7.255, 16.759], [-22.439, -1.836, 16.766], [-15.044, -0.557, 16.749], [-19.93, -8.613, 16.759], [-24.961, -3.217, 16.747], [-18.358, -0.524, 18.922], [-15.906, -1.873, 18.894], [-13.462, -3.212, 18.898], [-18.339, 2.154, 18.911], [-20.84, -1.878, 18.893], [-18.374, -3.22, 18.938], [-15.919, -4.566, 18.919], [-20.825, 0.815, 18.912], [-23.281, -3.219, 18.855], [-20.851, -4.567, 18.856], [-18.374, -5.91, 18.93], [-23.295, -0.529, 18.906], [-23.27, -5.908, 18.844], [-20.841, -7.254, 18.889], [-18.358, -8.603, 18.92], [-19.215, 0.82, 21.052], [-16.756, -0.527, 21.052], [-14.297, -1.873, 21.052], [-11.838, -3.219, 21.052], [-21.674, -0.527, 21.052], [-19.215, -1.873, 21.052], [-16.756, -3.219, 21.052], [-14.297, -4.565, 21.052], [-24.133, -1.873, 21.052], [-21.674, -3.219, 21.052], [-19.215, -4.565, 21.052], [-16.756, -5.912, 21.052], [-24.133, -4.565, 21.052], [-21.674, -5.912, 21.052], [-19.215, -7.258, 21.052], [-17.576, -1.873, 23.266], [-15.117, -3.219, 23.266], [-20.035, 2.166, 23.266], [-17.576, 0.82, 23.266], [-20.035, -3.219, 23.266], [-17.576, -4.565, 23.266], [-15.117, -5.912, 23.266], [-20.035, -0.527, 23.266], [-22.494, -4.565, 23.266], [-20.035, -5.912, 23.266], [-17.576, -7.258, 23.266], [-22.494, -1.873, 23.266], [-15.117, -0.527, 23.266], [-20.035, -8.604, 23.266], [-24.953, -3.219, 23.266]]}, "run_times": ["search of a film's placings with PET-MAD (132 atoms): 176 s on 16 vCPUs (AMD EPYC).", "r²SCAN+rVV10 relaxation of a slab, 5 runs (60 to 132 atoms): 79 to 398 s each on 16 vCPUs (AMD EPYC, Intel Xeon).", "r²SCAN+rVV10 levels of a slab (132 atoms): 112 s on 16 vCPUs (AMD EPYC)."]}